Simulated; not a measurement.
{"material": "amorphous SiO₂/largely crystalline HfO₂ with an oxide layer of 50% Ca and 50% Sm", "family": "dipole layers between amorphous silica and largely crystalline hafnia", "design": {"dopant": "Sm", "codopant": "Ca", "share": 50}, "added_cations_1e14_per_cm2": {"Ca": 3.63, "Sm": 3.63}, "method": "Learned potentials made this structure. NEP89 quenched the two films, and PET-MAD relaxed them, and then, with every mass set to 25 u, melted the middle of the stack at 5000 K, held it at 3200 K for 4.5 ps, cooled it to 1400 K in 9 ps and then to 100 K, and relaxed it. r²SCAN in our DFT code at 500 eV (PAW, Γ point, dipole correction) then relaxed it for up to 12 steps, towards 0.12 eV/Å. Atoms tagged 0 stayed where the potentials put them, and those tagged 2 moved as one body. The undoped stacks' and crystalline oxides' values were calculated beforehand in our DFT code, with the same PAW files. A threshold shift is the vacuum step of a blank, which is the same stack with a layer of HfO₂, less this stack's. The learned potential is poor for open 4f shells, so it melted Y in place of Sm, and only the DFT relaxation tells the two apart. There Sm is trivalent, with its 4f electrons held in the core, so their levels are left out of the gap.", "check_against_measurements": "This method missed its check: for six elements, differences between mean shifts were 0.32 V off, where 0.25 was allowed and predicting no change gives 0.44. That supports a large change's direction, and not its size. The other quantities are unchecked. No measured shift was compared for Ca. No measured shift was compared for Sm.", "limits": "There is no silicon channel, gate metal or fixed charge, and the layer was put at the interface by hand. The potentials have no explicit long-range electrostatics. PET-MAD's energies favour large dipoles more than r²SCAN's do, so it probably exaggerates differences between layers. The slab's free faces can set its gap. The melt's height is fixed by an assumed volume for each oxide, which the added thickness mostly repeats.", "note": "This is one small glass. Its step scatters from glass to glass by 0.6 to 1.2 V, depending on the layer, so only the mean of many is a prediction. A state's shares are as our DFT code divides it among the atoms, and another division would give other shares.", "caution": "Some of these results are doubtful; see the notes after them.", "zero_of_the_shifts": "The blank only adds HfO₂ to HfO₂, which should shift nothing, yet its vacuum step lies 0.26 ± 0.05 V from that of the stack with no layer, for an unknown cause. So the zero of these shifts is unsure by about that much, and those from the blank were mostly more negative than the measured ones.", "threshold_shift_of_all_cells_V": {"mean": -0.645, "standard_error": 0.078, "cells": 128, "mean_from_the_stack_with_no_layer": -0.38}, "r2SCAN": {"vacuum_step_hafnia_less_silica_eV": -0.996, "slab_gap_eV": 4.407, "highest_filled_state_shares": {"Si": 0.0, "O": 0.95, "Hf": 0.05, "Sm": 0.0, "Ca": 0.0}, "lowest_empty_state_shares": {"Si": 0.01, "O": 0.53, "Hf": 0.43, "Sm": 0.01, "Ca": 0.02}, "threshold_shift_V": -0.937, "largest_force_left_eV_per_angstrom": 0.197, "dopants": {"Ca": {"effective_coordination_number": 5.24, "oxygen_bond_angstrom": 2.397, "share_of_its_oxygens_on_Si": 0.62, "share_of_its_oxygens_on_Hf": 0.48}, "Sm": {"effective_coordination_number": 5.3, "oxygen_bond_angstrom": 2.342, "share_of_its_oxygens_on_Si": 0.62, "share_of_its_oxygens_on_Hf": 0.52}}, "Si_O_Si_bridges": 42, "oxygens_on_one_Si": 14, "O_O_bonds": 0}, "structure_from_the_learned_potentials": {"cell_angstrom": [10.5, 10.5, 29.0], "elements": "Si O O O O Si Si O O O Si O Si O O Si Si O Si Si O O O O O O O Si O O Si O O O O O O O Si O Si Si O O Si O Si O O O O Si O O O O Si O O O Si O O Si O O Si O O Si Si Si O Hf Hf O O O O O O O O Hf O Hf O O O O O Hf O Hf O Hf O O O O O Hf Hf O O Hf Hf O O O O O Hf Hf O O O O Hf Hf O O O O Hf Hf O O O O Hf Hf O O Hf Hf O Hf Hf O O O Hf O Sm Sm O O O Sm Ca O Ca O O Ca O O Sm Ca O O", "tags": "000001011011011100101010101100101100001101100101011011011110000110100100221222121111112221212121122121112212111222111122122112111222222112212211111111111111111111", "positions_angstrom": [[2.89, 8.423, 5.796], [7.888, 6.806, 6.145], [8.286, 2.009, 7.123], [9.665, 8.575, 5.648], [4.387, 8.602, 5.221], [9.253, 1.366, 14.984], [6.776, 9.222, 8.678], [2.419, 4.128, 11.073], [4.419, 4.121, 9.37], [8.072, 8.752, 7.814], [0.679, 2.086, 12.772], [0.109, 5.104, 10.549], [1.938, 3.24, 6.863], [7.087, 0.022, 9.548], [9.938, 7.818, 12.162], [9.6, 6.112, 9.787], [1.843, 8.073, 8.337], [3.144, 2.26, 6.384], [8.507, 7.016, 12.249], [1.388, 6.0, 6.338], [6.194, 2.258, 10.569], [4.971, 0.527, 5.631], [1.462, 9.171, 12.139], [1.742, 9.541, 5.439], [8.27, 6.175, 10.792], [8.966, 5.626, 8.333], [10.234, 7.559, 9.751], [0.025, 7.416, 16.514], [0.643, 9.047, 7.796], [0.4, 2.81, 6.559], [10.145, 1.026, 10.194], [2.182, 4.626, 6.1], [4.977, 9.233, 11.858], [8.081, 0.175, 15.039], [7.006, 9.18, 5.386], [5.868, 2.868, 6.075], [1.496, 6.551, 7.87], [10.315, 5.756, 6.041], [0.498, 8.637, 10.868], [6.264, 8.024, 9.72], [8.16, 8.385, 6.22], [7.364, 1.133, 10.728], [6.004, 5.037, 14.592], [10.125, 0.452, 6.168], [8.85, 5.644, 6.709], [0.816, 1.622, 11.184], [0.329, 9.528, 6.258], [1.972, 8.427, 9.902], [4.987, 1.571, 8.135], [8.79, 1.854, 10.477], [1.8, 5.942, 12.679], [9.874, 1.693, 7.14], [10.106, 9.952, 10.451], [7.445, 0.511, 12.157], [2.157, 7.042, 5.361], [5.213, 6.486, 11.54], [5.819, 7.982, 11.355], [3.65, 2.006, 10.118], [7.217, 8.054, 12.272], [5.635, 9.435, 7.551], [4.702, 1.822, 6.542], [6.578, 3.609, 8.437], [3.113, 8.473, 7.413], [1.117, 4.788, 11.789], [9.962, 1.34, 13.51], [1.97, 3.516, 8.448], [2.948, 3.415, 9.749], [10.328, 1.296, 8.625], [8.047, 4.34, 6.245], [5.262, 2.647, 9.311], [7.188, 3.207, 6.967], [5.518, 9.542, 5.938], [3.404, 2.143, 21.951], [10.404, 0.672, 23.344], [10.42, 8.546, 19.453], [6.9, 2.142, 21.956], [5.149, 4.63, 23.721], [5.155, 7.071, 23.772], [5.14, 8.687, 20.16], [5.156, 9.879, 23.717], [8.941, 7.867, 16.385], [3.159, 10.34, 15.511], [2.497, 0.797, 18.779], [5.02, 4.636, 16.287], [4.738, 1.125, 13.52], [10.104, 4.628, 19.558], [10.401, 4.67, 21.764], [10.398, 7.394, 21.959], [10.409, 9.921, 21.76], [6.781, 8.259, 18.163], [1.656, 9.876, 23.715], [3.576, 1.889, 14.896], [3.401, 4.671, 21.766], [3.588, 4.813, 19.697], [10.402, 2.145, 21.958], [6.923, 6.348, 18.805], [0.243, 6.127, 15.552], [3.402, 7.391, 21.962], [8.65, 4.63, 23.72], [5.16, 5.996, 19.55], [6.906, 7.39, 21.953], [3.449, 9.666, 19.561], [3.988, 2.09, 18.208], [1.779, 8.566, 20.165], [1.656, 1.818, 23.768], [3.405, 0.672, 23.343], [3.998, 8.394, 15.973], [8.648, 7.074, 23.779], [2.094, 1.736, 13.442], [5.899, 9.026, 15.597], [8.935, 3.163, 20.061], [3.408, 9.916, 21.761], [6.902, 5.924, 23.348], [8.65, 3.26, 22.246], [6.876, 5.164, 17.194], [0.362, 7.133, 18.08], [8.661, 2.832, 15.313], [3.486, 4.037, 14.832], [6.901, 0.674, 23.347], [8.652, 8.51, 22.244], [3.477, 4.172, 17.776], [1.65, 4.626, 23.72], [8.656, 9.883, 23.712], [8.736, 6.118, 19.526], [6.746, 9.799, 19.602], [1.651, 8.507, 22.244], [3.097, 8.953, 17.716], [7.709, 0.21, 18.029], [8.547, 8.854, 20.131], [5.15, 1.823, 23.774], [5.151, 3.262, 22.246], [5.155, 8.508, 22.245], [1.646, 7.069, 23.774], [6.902, 9.92, 21.763], [10.397, 5.922, 23.35], [7.637, 9.357, 16.577], [1.631, 4.207, 19.965], [1.653, 3.26, 22.244], [3.399, 5.922, 23.351], [5.087, 0.488, 19.015], [8.65, 1.823, 23.773], [6.903, 4.668, 21.765], [1.603, 0.07, 16.902], [4.617, 3.152, 19.879], [1.185, 7.774, 13.756], [8.219, 4.95, 15.276], [2.334, 2.008, 16.622], [10.232, 3.912, 17.733], [0.417, 3.698, 12.775], [6.242, 10.158, 13.557], [9.372, 1.83, 18.182], [0.962, 8.631, 15.888], [6.273, 5.57, 9.644], [4.288, 6.477, 16.447], [0.111, 10.054, 18.311], [3.196, 0.278, 11.78], [3.37, 7.64, 14.207], [10.359, 0.953, 16.121], [4.104, 5.734, 13.417], [1.502, 4.232, 16.445], [8.561, 6.047, 13.487], [4.99, 2.429, 16.466]]}, "structure_after_r2SCAN": {"cell_angstrom": [10.5, 10.5, 29.0], "elements": "Si O O O O Si Si O O O Si O Si O O Si Si O Si Si O O O O O O O Si O O Si O O O O O O O Si O Si Si O O Si O Si O O O O Si O O O O Si O O O Si O O Si O O Si O O Si Si Si O Hf Hf O O O O O O O O Hf O Hf O O O O O Hf O Hf O Hf O O O O O Hf Hf O O Hf Hf O O O O O Hf Hf O O O O Hf Hf O O O O Hf Hf O O O O Hf Hf O O Hf Hf O Hf Hf O O O Hf O Sm Sm O O O Sm Ca O Ca O O Ca O O Sm Ca O O", "tags": "000001011011011100101010101100101100001101100101011011011110000110100100221222121111112221212121122121112212111222111122122112111222222112212211111111111111111111", "positions_angstrom": [[2.89, 8.423, 5.796], [7.888, 6.806, 6.145], [8.286, 2.009, 7.123], [9.665, 8.575, 5.648], [4.387, 8.602, 5.221], [8.963, 1.243, 14.86], [6.776, 9.222, 8.678], [2.332, 4.095, 11.089], [4.382, 4.116, 9.376], [8.072, 8.752, 7.814], [0.459, 1.994, 12.741], [-0.007, 4.984, 10.519], [1.938, 3.24, 6.863], [7.038, 0.032, 9.536], [9.69, 7.918, 12.073], [9.533, 6.062, 9.807], [1.843, 8.073, 8.337], [3.144, 2.26, 6.384], [8.351, 7.004, 12.24], [1.388, 6.0, 6.338], [6.147, 2.278, 10.581], [4.971, 0.527, 5.631], [1.268, 9.161, 12.11], [1.742, 9.541, 5.439], [8.186, 6.148, 10.785], [8.966, 5.626, 8.333], [10.234, 7.472, 9.755], [-0.348, 7.402, 16.556], [0.643, 9.047, 7.796], [0.4, 2.81, 6.559], [10.05, 0.987, 10.159], [2.182, 4.626, 6.1], [4.796, 9.185, 11.681], [7.92, -0.05, 14.977], [7.006, 9.18, 5.386], [5.868, 2.868, 6.075], [1.496, 6.551, 7.87], [10.315, 5.756, 6.041], [0.374, 8.63, 10.822], [6.246, 7.999, 9.674], [8.16, 8.385, 6.22], [7.294, 1.133, 10.727], [5.892, 4.91, 14.539], [10.125, 0.452, 6.168], [8.85, 5.644, 6.709], [0.716, 1.541, 11.166], [0.329, 9.528, 6.258], [1.917, 8.461, 9.896], [4.987, 1.571, 8.135], [8.719, 1.842, 10.455], [1.555, 5.899, 12.673], [9.874, 1.693, 7.14], [9.968, 9.91, 10.338], [7.34, 0.49, 12.143], [2.157, 7.042, 5.361], [5.044, 6.446, 11.412], [5.663, 7.928, 11.254], [3.614, 2.001, 10.102], [6.996, 7.959, 12.27], [5.635, 9.435, 7.551], [4.702, 1.822, 6.542], [6.578, 3.609, 8.437], [3.113, 8.473, 7.413], [0.983, 4.705, 11.777], [9.663, 1.304, 13.389], [1.97, 3.516, 8.448], [2.913, 3.414, 9.766], [10.328, 1.296, 8.625], [8.047, 4.34, 6.245], [5.215, 2.638, 9.322], [7.188, 3.207, 6.967], [5.518, 9.542, 5.938], [2.982, 1.811, 21.811], [9.982, 0.341, 23.204], [10.033, 8.832, 19.451], [6.478, 1.811, 21.815], [4.727, 4.298, 23.58], [4.733, 6.74, 23.631], [4.76, 8.473, 20.023], [4.734, 9.548, 23.577], [8.542, 7.582, 16.187], [2.888, 10.29, 15.577], [2.229, 0.653, 18.684], [4.81, 4.445, 16.142], [4.412, 1.039, 13.421], [9.584, 4.532, 19.4], [9.979, 4.339, 21.624], [9.976, 7.062, 21.818], [9.987, 9.59, 21.619], [6.387, 8.076, 18.022], [1.234, 9.545, 23.575], [3.299, 1.8, 14.843], [2.979, 4.34, 21.625], [3.206, 4.692, 19.583], [9.98, 1.814, 21.817], [6.464, 6.209, 18.792], [0.168, 6.116, 15.712], [2.98, 7.06, 21.821], [8.228, 4.298, 23.579], [4.706, 5.909, 19.546], [6.484, 7.058, 21.812], [3.086, 9.466, 19.441], [3.735, 1.933, 18.112], [1.393, 8.432, 20.049], [1.234, 1.487, 23.627], [2.983, 0.341, 23.202], [3.706, 8.315, 15.909], [8.226, 6.743, 23.638], [1.804, 1.572, 13.475], [5.59, 8.927, 15.511], [8.591, 2.911, 19.875], [2.986, 9.585, 21.62], [6.48, 5.592, 23.208], [8.228, 2.928, 22.106], [6.51, 5.007, 17.225], [-0.261, 7.298, 18.158], [8.23, 2.612, 15.294], [3.296, 3.892, 14.719], [6.479, 0.343, 23.206], [8.23, 8.178, 22.103], [3.344, 4.067, 17.681], [1.228, 4.295, 23.579], [8.234, 9.551, 23.571], [8.168, 5.868, 19.621], [6.354, 9.6, 19.471], [1.229, 8.176, 22.103], [2.753, 8.691, 17.651], [7.373, -0.011, 17.911], [8.123, 8.617, 20.012], [4.728, 1.492, 23.634], [4.729, 2.93, 22.106], [4.733, 8.176, 22.104], [1.224, 6.737, 23.633], [6.48, 9.588, 21.622], [9.975, 5.591, 23.209], [7.31, 9.138, 16.468], [1.18, 4.517, 19.367], [1.231, 2.929, 22.104], [2.977, 5.59, 23.211], [4.764, 0.311, 18.918], [8.228, 1.491, 23.633], [6.481, 4.336, 21.624], [1.246, 0.084, 16.846], [4.208, 2.959, 19.825], [0.796, 7.746, 13.781], [8.117, 4.887, 15.395], [2.058, 2.004, 16.604], [9.533, 4.058, 17.458], [0.263, 3.608, 12.732], [5.99, 10.084, 13.476], [8.751, 1.852, 17.82], [0.47, 8.702, 15.941], [6.212, 5.539, 9.623], [4.023, 6.314, 16.035], [-0.267, 10.32, 18.302], [2.976, 0.191, 11.7], [3.049, 7.793, 14.112], [10.138, 0.986, 15.961], [3.91, 5.783, 13.459], [1.225, 4.231, 16.716], [8.555, 6.086, 13.506], [4.767, 2.264, 16.378]]}, "notes_on_the_results": {"known_limit": "Where our DFT code holds a lanthanide's 4f shell in the core, it uses pslibrary's PAW files with an added f projector. That projector was set by agreement with VASP, so a repeat in VASP isn't wholly independent. "}, "run_times": ["melt and quench of 2 cells with the learned potential PET-MAD, 64 runs (162 atoms): 2,143 to 5,808 s each on 4 vCPUs (AMD EPYC, Intel Xeon).", "r²SCAN relaxation in our DFT code, 128 runs (162 atoms): 126 to 911 s each on 16 vCPUs (AMD EPYC, Intel Xeon).", "HSE06 single point in our DFT code, 4 runs (162 atoms): 661 to 1,191 s each on 16 vCPUs (AMD EPYC, Intel Xeon)."]}